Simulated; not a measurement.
{"formula": "BaNi2P2", "space_group": "I4/mmm", "property": "band gap", "method": {"name": "HSE06, without phonons or spin–orbit coupling", "program": "dft", "known_error": "In our tests HSE06 closed several narrow gaps, of up to 0.3 eV, and an optical one of 0.75 eV. A zero can also be false where the real crystal has a lower symmetry."}, "values": {"band_gap_eV": 0.0}, "measured": ["Measured: band gap 0 eV (a metal, no gap)."], "structure": {"cell": {"a": 3.914, "c": 11.994}, "sites": [["Ba", "2a", 0, 0, 0], ["Ni", "4d", 0, 0.5, 0.25], ["P", "4e", 0, 0, 0.3393]], "relaxed_in": "r²SCAN", "starting_structure": "a calculated one from the Materials Project"}, "ground_state": {"method": "r²SCAN", "program": "dft", "energy_above_hull_meV_per_atom": 0, "band_gap_eV": 0.0, "magnetic_order": "none"}, "run_times": {"this_property": ["HSE06 single point with band energies (5 atoms, 147 k-points, bands at 8 k-points): 6.8 min on 16 vCPUs (AMD EPYC)."]}}